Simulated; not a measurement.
{"material": "amorphous Ge₄₅Ga₁₇Se₂₆Te₁₂", "nominal_atomic_percent": {"Ga": 17.0, "Ge": 45.0, "Se": 26.0, "Te": 12.0}, "how_its_cells_were_made": "A learned potential (a NEP) cooled 6 melts of about 100 atoms (starting temperature 1200 K) at 0.7 K/ps, under 0.3 GPa, and another, PET-MAD, annealed them. VASP, in r²SCAN+rVV10 without spin, then relaxed each glass's atoms and volume at 0 K. The melts were cooled under a load, which was chosen to bring six trial glasses near their measured densities. So fast a quench leaves more disorder than a real glass has, and the composition may really crystallise or unmix.", "cell": "Number 1 of 6. One cell's values scatter about the glass's.", "atoms_in_the_cell": {"Ga": 16, "Ge": 44, "Se": 25, "Te": 12}, "structure": {"method": "A learned potential's quench, last relaxed in r²SCAN+rVV10 by our DFT code.", "cubic_cell_side_angstrom": 13.644, "positions_angstrom": {"Ga": [[11.67, 11.51, 2.17], [1.77, 7.98, 11.11], [12.48, 11.71, 7.73], [1.02, 7.23, 7.51], [8.08, 3.0, 0.07], [0.1, 9.05, 4.11], [4.12, 11.69, 7.5], [11.72, 4.56, 8.13], [11.42, 5.2, 12.7], [1.84, 4.11, 5.24], [5.26, 2.41, 11.23], [10.94, 8.79, 6.17], [2.08, 4.52, 12.02], [8.03, 13.54, 9.4], [8.59, 2.04, 4.07], [8.64, 8.08, 11.8]], "Ge": [[0.8, 11.27, 4.71], [7.89, 0.59, 13.34], [5.61, 6.92, 2.7], [4.59, 6.73, 6.4], [9.93, 12.97, 12.71], [12.2, 3.15, 2.43], [7.9, 4.11, 7.35], [6.19, 4.43, 3.23], [3.72, 0.43, 3.92], [2.56, 4.59, 1.03], [4.65, 0.84, 1.69], [3.45, 3.08, 8.6], [10.02, 8.07, 3.94], [0.48, 12.79, 12.59], [11.16, 2.22, 8.82], [7.03, 8.77, 1.84], [10.18, 8.67, 8.48], [11.12, 10.79, 9.54], [3.7, 10.86, 1.16], [4.74, 3.34, 1.45], [3.33, 7.65, 8.22], [4.11, 7.99, 4.37], [7.77, 8.06, 8.7], [6.49, 9.98, 9.49], [1.61, 1.78, 4.42], [2.6, 8.53, 0.97], [11.55, 2.19, 11.26], [4.06, 9.81, 9.11], [6.7, 13.02, 1.48], [11.0, 2.62, 4.62], [12.36, 12.53, 4.3], [6.68, 2.96, 5.34], [6.18, 10.72, 0.44], [7.62, 10.36, 11.67], [11.46, 6.78, 9.4], [2.96, 11.75, 3.53], [1.97, 7.86, 3.25], [12.39, 9.62, 13.27], [8.4, 3.85, 2.33], [9.3, 11.92, 10.66], [5.57, 0.66, 5.62], [12.02, 0.54, 13.03], [12.93, 1.13, 5.21], [9.6, 6.03, 2.36]], "Se": [[1.47, 5.49, 3.21], [12.99, 7.48, 5.76], [0.21, 11.37, 0.99], [8.29, 9.62, 3.68], [11.87, 8.96, 2.55], [5.88, 3.99, 12.98], [11.89, 5.49, 1.43], [4.31, 6.84, 0.6], [6.45, 0.29, 11.32], [12.94, 10.88, 11.16], [5.77, 3.51, 9.19], [13.16, 4.1, 11.48], [9.08, 1.46, 7.87], [7.52, 6.45, 10.43], [3.27, 6.29, 10.27], [0.77, 7.62, 13.24], [4.09, 4.41, 6.15], [1.03, 10.92, 7.1], [9.95, 11.09, 0.57], [2.86, 10.12, 11.13], [10.92, 1.51, 1.28], [13.53, 8.11, 9.43], [11.1, 7.41, 11.76], [10.9, 11.38, 5.87], [8.39, 7.21, 0.52]], "Te": [[10.38, 4.88, 5.88], [3.35, 0.56, 7.29], [3.36, 13.14, 13.41], [13.14, 0.73, 7.86], [0.95, 2.2, 1.84], [2.68, 1.95, 11.17], [9.47, 3.81, 11.6], [6.91, 11.87, 7.66], [8.35, 13.16, 3.48], [4.79, 10.5, 4.99], [7.2, 6.82, 6.4], [0.68, 4.55, 7.65]]}}, "density": {"method": "The volume that VASP's r²SCAN+rVV10 gave after the learned potential's quench.", "known_error": "It was about 4% under the measured density in 32 chalcogenide glasses and films.", "g_per_cm3": 5.11}, "thermal_conductivity": {"method": "Calculated by the harmonic theory of Allen and Feldman, in r²SCAN+rVV10 without spin, by our plane-wave PAW DFT code. That relaxed the cell's atoms again at its volume, to 0.003 eV/Å, and found its force constants by perturbation theory, at 420 eV and Γ. They were interpolated to 4×4×4 wavevectors. The long-ranged forces of the Born charges are left out in this cell, where the filled and empty levels at that k-point, which may be a defect's, lie within 0.5 eV, and the levels there are smeared by 0.05 eV. A mode's diffusivity sums its couplings to the others by the heat flux, and we gave that sum's delta function a Gaussian's standard deviation of 0.47 meV, which is four spacings of the lower half of the modes. The modes have Bose–Einstein statistics, and the structure is frozen at every temperature. Anharmonicity, the long free paths of sound waves, any electrons' heat and a film's interfaces are left out.", "known_error": "It usually reads low, and it failed its check on changes. For about 35 chalcogenide glasses and films at room temperature, it gave a median of about 0.75 of the measured value, and 0.6 to 1.15 for eight in ten. Most bulk selenides read about 0.7, as did Ge₂Sb₂Te₅, the best-measured film, while one laboratory's films and two Te-rich glasses mostly read high. It followed the changes among bulk Ge–Ga–Se glasses, but among like tellurides it did worse than assuming none. Other temperatures are unchecked, and many such glasses soften or crystallise below 600 K.", "at_300_k_w_per_m_k": 0.244, "along_x_y_and_z_at_300_k_w_per_m_k": [0.236, 0.253, 0.243], "by_temperature_w_per_m_k": {"100 K": 0.214, "150 K": 0.231, "200 K": 0.239, "250 K": 0.242, "300 K": 0.244, "400 K": 0.246, "500 K": 0.247, "600 K": 0.248}}, "run_times": ["r²SCAN+rVV10 relaxation, perturbation theory and Allen–Feldman sums in our DFT code (97 atoms): 2,426 s on 16 vCPUs (AMD EPYC)."]}